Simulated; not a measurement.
{"formula": "CaNiP2O7", "space_group": "P2_1/c", "property": "altermagnetism and spin splitting", "method": {"name": "r²SCAN+U (U = 2.4 eV on Ni)", "program": "dft", "known_error": "Its classing of a given order agreed with a second analysis for all 137 antiferromagnets in our tests, and r²SCAN overstated the largest splitting by 40% in the one metal that we set against photoemission (Yang et al., arXiv:2405.12575)."}, "notes": ["These values belong to the calculated collinear order, which may well not be the real one, and another order would have others.", "The remaining notes are on the crystal's structure and ground state.", "In our tests on oxides of divalent Mn or Ni, the gap in r²SCAN with a U was mostly too narrow, by up to 1.8 eV.", "r²SCAN+U can choose the wrong magnetic order, or give one to a crystal that really has none."], "caution": "Some of these results are doubtful; see the notes after them.", "values": {"is_altermagnet": true, "largest_spin_moment_within_a_sphere_μB": 1.75, "wave_type": "d", "mean_splitting_in_the_top_1_eV_of_filled_states_eV": 0.014, "mean_splitting_in_the_bottom_1_eV_of_empty_states_eV": 0.002, "largest_splitting_in_those_filled_states_eV": 0.081, "is_clearly_below_other_sorts_of_order": false, "best_other_order_less_best_altermagnet_meV_per_magnetic_atom": null}, "structure": {"cell": {"a": 7.237, "b": 8.651, "c": 8.998, "beta": 116.51}, "sites": [["Ca", "4e", 0.2342, 0.0482, 0.3943], ["Ni", "4e", 0.2713, 0.07, 0.8823], ["P", "4e", 0.0264, 0.7524, 0.9642], ["P", "4e", 0.4579, 0.7279, 0.266], ["O", "4e", 0.0395, 0.1063, 0.643], ["O", "4e", 0.0601, 0.6063, 0.3806], ["O", "4e", 0.1107, 0.2232, 0.9506], ["O", "4e", 0.2446, 0.6915, 0.1057], ["O", "4e", 0.3874, 0.2373, 0.305], ["O", "4e", 0.4459, 0.6249, 0.852], ["O", "4e", 0.4866, 0.5841, 0.374]], "relaxed_in": "r²SCAN+U (U = 2.4 eV on Ni)", "starting_structure": "a calculated one from the Materials Project"}, "ground_state": {"method": "r²SCAN+U", "program": "dft", "energy_above_hull_meV_per_atom": 27, "magnetic_order": "antiferromagnetic", "kind_of_order_is_decided_in_this_method": false}, "notes_on_the_results": {"notes": ["In the calculated order, spins are parallel out to 5.37 Å, and opposed in all of the Ni–Ni pairs at 5.47 Å and in all at 5.61 Å. The real crystal's pattern can be another.", "It is an altermagnet, of d-wave type. No translation or inversion takes one spin's atoms to the other's, but a twofold screw rotation does. So the two spins' bands are split, with a sign that changes across two surfaces through Γ. Of the orders that were searched, the best that isn't an altermagnet came out no higher than it. That compares the best order of each sort on the structure and k-points of the search's rougher runs, and so leaves out what each gains by relaxing. An order that alternates from cell to cell is no altermagnet. For each of the 7 distinct ways to double the cell, the one that is most like this order was also run, with no atom moved from this order's own relaxed structure. The lowest of those, which alternates across the (001) planes, lies within 0.5 meV per Ni of it, which is too close to rank.", "The splittings leave out spin–orbit coupling, and are between each band and the same band of the other spin at its k-point. A mean splitting is over a mesh of 251 k-points that is skewed to keep off the planes where symmetry allows no splitting. The largest splitting found in the top 1 eV of the filled states is 0.081 eV, between −0.83 and −0.74 eV from the valence top, at a point near k = (0.38, 0.19, 0.26). Bands are paired in order of energy, which understates a splitting where they cross. Here k is in the reciprocal axes of the conventional cell.", "The remaining notes are on the crystal's structure and ground state.", "Another structure of this formula, a measured one (COD 1537178) in space group P-1, lies 22 meV per atom below the crystal.", "The magnetic order is undecided, since the lowest states are too close to rank with confidence."]}, "run_times": {"this_property": ["r²SCAN+U single point with band energies (44 atoms, 90 k-points, bands at 125 k-points, spin-polarised): 3.9 min on 16 vCPUs (Intel Xeon).", "r²SCAN+U single point, 8 runs (spin-polarised): from 49 s to 2.3 min (both of those: 88 atoms, 24 k-points) on 16 vCPUs, summing to 12 min.", "Together these used 4.2 vCPU-hours."]}}